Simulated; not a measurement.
{"formula": "BaMg2S3", "space_group": "Immm", "property": "large polarons", "method": {"name": "r²SCAN, by Fröhlich's model and Feynman's solution of it, from the band masses, the Born charges and the vibrations at Γ", "program": "dft", "known_error": "In our tests on six simple semiconductors and halides, the electrons' coupling lay within 20% of the value that follows from measurements in five (listed by Devreese, arXiv:cond-mat/0004497) and was half of it in CuCl (whose measured phonon we took from memory), and holes, edges of d or f bands and compounds of Pb, Bi or Po weren't tested."}, "notes": ["Masses are in electron masses, at the polar phonons' energy from each band edge, and α is the Fröhlich coupling. The model leaves out short-range forces, which can trap a carrier whatever its α.", "Here k is in the reciprocal vectors of the cell that is given.", "The remaining notes are on the crystal's structure and ground state.", "The gap in r²SCAN is typically 20 to 30% too narrow, by our tests."], "structure": {"cell": {"a": 4.102, "b": 5.214, "c": 12.988}, "sites": [["Ba", "2a", 0, 0, 0], ["Mg", "4i", 0, 0, 0.3098], ["S", "2c", 0.5, 0.5, 0], ["S", "4j", 0.5, 0, 0.1996]], "relaxed_in": "r²SCAN", "starting_structure": "a calculated one from the Alexandria database"}, "values": {"electron_frohlich_coupling": 2.02, "electron_polaron_binding_meV": 72, "electron_polaron_mass_m_e": 0.68, "hole_frohlich_coupling": 2.33, "hole_polaron_binding_meV": 83, "hole_polaron_mass_m_e": 0.95, "mean_longitudinal_polar_phonon_meV": 35}, "ground_state": {"method": "r²SCAN", "program": "dft", "energy_above_hull_meV_per_atom": 23, "magnetic_order": "none"}, "notes_on_the_results": {"notes": ["ε∞ is 4.62 and ε₀ is 14.4, and 1/ε∞ − 1/ε₀, as a mean over directions, is 0.146. The longitudinal polar modes that screen most lie between 16 and 50 meV. One mean stands for them only roughly.", "Electrons, at the zone-boundary point k = (0, 0, 1): the conductivity mass is 0.46, and α uses ⟨√m⟩² = 0.46. Summed over the polar modes, α is 2.02, and with a mean phonon of 35 meV the length √(ħ/2mω) is 15.3 Å. The polaron is bound by 72.3 meV, and its mass is 0.68.", "Holes, at Γ: the conductivity mass is 0.55, and α uses ⟨√m⟩² = 0.62. Summed over the polar modes, α is 2.33, and with a mean phonon of 34 meV the length √(ħ/2mω) is 13.4 Å. The polaron is bound by 82.7 meV, and its mass is 0.95. With the band's anisotropy, the coupling is taken to add to the polaron's mass as α = 2.67 would in a round band. By direction and band, the masses run from about 0.29 to 1.3 or more, so one mass stands for them only roughly."]}, "run_times": {"this_property": ["r²SCAN DFPT Γ-point phonons, permittivity and Born charges with their ground state (6 atoms, 135 k-points, further k-points of its own for the field's response): 16 s on 16 vCPUs (AMD EPYC).", "r²SCAN single point with band energies, 2 runs (6 atoms, 72 k-points, bands at 56 k-points): 10 to 12 s each on 4 vCPUs (AMD EPYC).", "Together these used 5.7 vCPU-minutes."]}}